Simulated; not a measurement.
{"formula": "Sc2Te3", "space_group": "C2/m", "property": "a calculation that gave no result", "of": {"calculation": "an absorption spectrum with spin–orbit coupling", "settings": {"gap": "HSE06", "wavelength": 589, "thickness": 500}}, "method": {"name": "an absorption spectrum with spin–orbit coupling, for the crystal as relaxed in r²SCAN+rVV10", "program": "dft"}, "notes": ["The remaining notes are on the crystal's structure and ground state.", "With spin–orbit coupling a gap in r²SCAN+rVV10 is usually too narrow, so it needn't be nearer the real one than the gap without."], "caution": "The crystal's structure or ground state is in some doubt; see the notes after the results.", "structure": {"cell": {"a": 7.126, "b": 12.337, "c": 7.16, "beta": 109.52}, "sites": [["Sc", "2a", 0, 0, 0], ["Sc", "2d", 0, 0.5, 0.5], ["Sc", "4g", 0, 0.3355, 0], ["Te", "4i", 0.2483, 0, 0.7453], ["Te", "8j", 0.2491, 0.3336, 0.7496]], "relaxed_in": "r²SCAN+rVV10", "starting_structure": "a calculated one from the Alexandria database"}, "ground_state": {"method": "r²SCAN+rVV10", "program": "dft", "energy_above_hull_meV_per_atom": 0, "magnetic_order": "none"}, "notes_on_the_results": {"notes": ["With spin–orbit coupling r²SCAN's bands have no gap, against 0.22 eV without it, and a metal's spectrum with the coupling hasn't been set up here.", "The remaining notes are on the crystal's structure and ground state.", "In r²SCAN+rVV10, a gap as narrow as this crystal's is often half the real one, or less."]}, "run_times": {"this_calculation": ["r²SCAN single point, 2 runs (10 atoms): 9 s (32 k-points) and 17 s (135 k-points) on 4 vCPUs (AMD EPYC).", "r²SCAN single point with band energies (10 atoms, 84 k-points, bands at 151 k-points): 14 s on 16 vCPUs (AMD EPYC).", "r²SCAN single point with band energies (10 atoms, 84 k-points, bands at 18 k-points): 16 s on 4 vCPUs (AMD EPYC).", "r²SCAN+SOC single point with band energies (10 atoms, 60 k-points, with a search for the band edges over many further k-points): 17 s on 16 vCPUs (AMD EPYC).", "Together these used 11 vCPU-minutes."]}}